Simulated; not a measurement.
{"formula": "NiPdAu2O4", "space_group": "C2/m", "property": "magnetocrystalline anisotropy and orbital moments", "method": {"name": "r²SCAN with spin–orbit coupling, by second variation with a local stand-in for r²SCAN's exchange–correlation kernel in the spins' response", "program": "dft", "known_error": "On 20 ferromagnetic metals in our tests, given their measured structures and orders, it had the measured easy direction for 15 and the anisotropy constant within a factor of two for 10, but another order can reverse its sign."}, "notes": ["The finest k-mesh has 1,680 points, with 116 empty bands and a smearing of 0.1 eV.", "An element's sites are numbered as they come in the structure.", "The remaining notes are on the crystal's structure and ground state.", "r²SCAN+U can choose the wrong magnetic order, or give one to a crystal that really has none."], "caution": "The crystal's structure or ground state is in some doubt; see the notes after the results.", "structure": {"cell": {"a": 12.306, "b": 3.073, "c": 5.329, "beta": 98.01}, "sites": [["Ni", "2a", 0, 0, 0], ["Pd", "2d", 0, 0.5, 0.5], ["Au", "4i", 0.252, 0, 0.7456], ["O", "4i", 0.0844, 0, 0.688], ["O", "4i", 0.4181, 0, 0.8035]], "relaxed_in": "r²SCAN+U (U = 2.4 eV on Ni)", "starting_structure": "a calculated one, made by putting other elements into a structure from the Materials Project or the Crystallography Open Database and relaxing it with the learned potential PET-OMat"}, "values": {"anisotropy_constant_MJ_per_m3": null}, "ground_state": {"method": "r²SCAN+U", "program": "dft", "energy_above_hull_meV_per_atom": 0, "magnetic_order": "antiferromagnetic"}, "notes_on_the_results": {"notes": ["None of the figures below is given as a value, since it is an oxide or a halide that comes out as a metal, which is often false and then spoils the anisotropy.", "Spin–orbit coupling is added to the collinear state by second variation. In r²SCAN the spin moments within atomic spheres are Ni ±1.60, O1 ±0.05 μB. This calculation leaves out the U, so its moments and gap differ from the ground state's.", "The easiest direction comes out as [0.05 1 −0.10]. Spins along [1 −0.69 0.48] cost 0.0260 meV per magnetic atom more, and along [−0.01 0.37 1], the hardest, 0.2705. The barrier between the first two is K = 0.042 MJ/m³, to within about 0.014 from the k-points and their smearing. The order has less symmetry than the crystal, and this is for the domain whose spins are reversed by the shortest step along [110] and kept by that along [1 −1 0].", "Orbital moments within atomic spheres, in second variation, with the spins along [0.05 1 −0.10] and then along [1 −0.69 0.48], and positive where parallel to the atom's spin: Ni 0.075 and 0.077 μB.", "In the calculated order, spins are opposed in all of the Ni–Ni pairs at 3.07 Å. The real crystal's pattern can be another.", "The remaining notes are on the crystal's structure and ground state.", "The crystal comes out as a metal with its U, which suits insulators: a U favours moments, and an order of charges or orbitals that would open a gap can be missed."]}, "run_times": {"this_property": ["r²SCAN single point with force-theorem magnetic anisotropy, 2 runs (16 atoms, 210 k-points, spin-polarised): 2.1 min and 8.6 min (1,680-point k-mesh for the non-self-consistent bands) on 16 vCPUs (AMD EPYC).", "pymatgen, Ewald sums of magnetic dipoles: 2 s on 4 vCPUs (AMD EPYC).", "Together these used 2.9 vCPU-hours."]}}